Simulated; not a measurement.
{"material": "amorphous Bi₆₄Ba₃₆ oxide", "nominal_atomic_percent": {"Ba": 15.52, "Bi": 27.59, "O": 56.9}, "how_its_cells_were_made": "The learned potential PET-MAD-S 1.6 cooled 6 melts of about 101 atoms (starting temperature 4100 to 4300 K) at 90 to 96 K/ps, with its pressure corrected to DFT's, to 45% of their starting temperature, and then to 300 K in a few ps. VASP, in r²SCAN+rVV10 without spin, then relaxed each glass's atoms and volume at 0 K. Springs kept the hot anions from pairing. So fast a quench leaves more disorder than a real glass has, and the composition may really crystallise or unmix.", "cell": "Number 4 of 4. One cell's values scatter about the glass's.", "atoms_in_the_cell": {"Ba": 15, "Bi": 28, "O": 57}, "structure": {"method": "A learned potential's quench, last relaxed in r²SCAN+rVV10 by our DFT code.", "cubic_cell_side_angstrom": 12.532, "positions_angstrom": {"Ba": [[1.73, 6.13, 10.73], [10.82, 6.95, 9.11], [1.6, 0.15, 1.14], [6.58, 2.95, 4.97], [2.2, 2.43, 10.24], [10.19, 11.32, 0.71], [8.93, 7.64, 5.28], [1.14, 11.98, 6.62], [0.17, 7.01, 5.85], [4.56, 8.18, 12.23], [7.27, 11.12, 10.85], [3.63, 7.61, 7.41], [8.01, 11.88, 4.58], [4.48, 3.73, 0.69], [11.48, 3.34, 12.07]], "Bi": [[3.38, 1.13, 4.13], [11.19, 7.02, 1.39], [2.01, 7.14, 2.67], [3.34, 11.47, 10.57], [11.39, 10.05, 3.94], [8.24, 1.6, 1.71], [5.43, 12.13, 1.3], [7.89, 5.19, 2.06], [9.26, 1.33, 9.57], [1.1, 9.17, 8.86], [7.76, 8.76, 2.15], [5.03, 6.24, 4.0], [1.36, 3.64, 2.21], [4.15, 9.85, 3.59], [8.1, 4.07, 11.3], [7.19, 8.57, 8.3], [8.4, 4.53, 7.48], [3.36, 4.3, 6.48], [5.21, 5.16, 9.73], [9.97, 10.43, 7.47], [5.6, 1.7, 8.66], [0.78, 9.28, 12.45], [11.6, 1.03, 3.62], [10.14, 3.99, 4.75], [12.09, 12.14, 9.96], [5.05, 11.38, 6.97], [8.29, 7.62, 11.53], [11.67, 3.58, 8.2]], "O": [[9.13, 2.27, 11.46], [2.44, 5.97, 5.66], [12.21, 1.9, 1.81], [9.82, 3.87, 9.18], [3.1, 11.13, 2.45], [9.48, 5.11, 12.42], [4.02, 8.24, 2.27], [10.92, 11.39, 5.5], [4.27, 5.71, 11.48], [12.28, 6.51, 3.08], [6.77, 7.48, 3.86], [7.17, 1.04, 9.84], [2.87, 2.2, 2.21], [4.91, 3.18, 10.28], [6.41, 0.36, 6.73], [3.36, 0.7, 11.66], [3.52, 0.03, 6.31], [9.33, 2.8, 6.25], [1.55, 7.34, 0.66], [8.86, 3.39, 3.12], [1.53, 3.67, 0.12], [0.81, 7.21, 8.34], [5.95, 4.7, 2.95], [7.04, 7.12, 0.63], [12.51, 4.57, 9.79], [5.08, 10.76, 12.25], [3.92, 3.02, 4.82], [1.33, 1.06, 4.52], [11.76, 9.1, 1.37], [4.95, 11.64, 9.11], [9.39, 10.0, 3.33], [2.91, 5.33, 2.3], [11.08, 5.24, 6.97], [6.63, 3.28, 7.77], [2.86, 8.56, 9.85], [7.08, 3.78, 0.58], [8.62, 9.35, 0.05], [9.66, 0.44, 2.82], [0.02, 11.53, 11.87], [7.49, 12.16, 0.77], [8.5, 5.16, 5.21], [6.73, 1.2, 3.07], [9.44, 7.35, 2.51], [12.31, 8.23, 11.02], [12.12, 11.66, 2.81], [3.42, 5.31, 8.67], [8.85, 9.38, 9.24], [8.17, 9.9, 6.53], [5.18, 5.34, 6.03], [10.92, 8.67, 6.97], [5.94, 10.68, 2.88], [12.01, 1.66, 10.19], [1.97, 9.5, 6.92], [9.82, 12.15, 10.65], [8.29, 6.9, 7.89], [1.76, 12.46, 9.28], [6.59, 8.23, 10.44]]}}, "density": {"method": "The volume that VASP's r²SCAN+rVV10 gave after the learned potential's quench.", "known_error": "It was 4% from the measured density (root mean square) in 45 oxide glasses and dense films.", "g_per_cm3": 7.44}, "thermal_conductivity": {"method": "Calculated by the harmonic theory of Allen and Feldman, in r²SCAN+rVV10 without spin, by our plane-wave PAW DFT code. That relaxed the cell's atoms again at its volume, to 0.003 eV/Å, and found its force constants by perturbation theory, at 500 eV and Γ. They were interpolated to 4×4×4 wavevectors, with the long-ranged forces of the Born charges. A mode's diffusivity sums its couplings to the others by the heat flux, and we gave that sum's delta function a Gaussian's standard deviation of 0.61 meV, which is four spacings of the lower half of the modes. The modes have Bose–Einstein statistics, and the structure is frozen at every temperature. Anharmonicity, the long free paths of sound waves, any electrons' heat and a film's interfaces are left out.", "known_error": "It usually reads low, and it failed its check on films. For about 55 bulk oxide glasses at room temperature, it gave a median 0.8 of the measured value, and 0.65 to 1.1 for eight in ten. About a quarter of those were measured as diffusivities, which we multiplied by our own heat capacities. For 19 oxide and nitride films the median was 0.8 too, but that range was 0.5 to 1.6, and it predicted the changes between one laboratory's films no better than assuming none. In–Zn and In–Ga–Zn oxides read 0.45 to 0.75, and no oxide of Hf or Zr could be checked. Other temperatures are nearly unchecked, and the cold values can be much lower still, as Si₃N₄'s was at 100 K.", "at_300_k_w_per_m_k": 0.421, "along_x_y_and_z_at_300_k_w_per_m_k": [0.41, 0.433, 0.419], "by_temperature_w_per_m_k": {"100 K": 0.272, "150 K": 0.334, "200 K": 0.375, "250 K": 0.402, "300 K": 0.421, "400 K": 0.442, "500 K": 0.454, "600 K": 0.46}}, "dielectric_response": {"method": "Perturbation theory in r²SCAN+rVV10 by our DFT code, on a shifted 2×2×2 mesh, with the ions' part from the harmonic modes at Γ. One soft mode can dominate that part in a cell.", "known_error": "These weren't themselves checked against measurements. In 356 oxide cells both constants were a median 2% above those of a method in VASP, whose static constant erred by about 25% against measured oxides. That one was 1.6 to 1.8 times too high for five of nine films with much La or Zr, and only 0.4 to 0.6 of the four highest measured constants, those of Nb₂O₅, SrTa₂O₆, LaLuO₃ and a bismuth borate.", "electronic_dielectric_constant": 4.62, "static_dielectric_constant": 23.5, "mean_born_charges_e": {"Ba": 2.82, "Bi": 3.38, "O": -2.4}}, "notes_on_the_results": {"remarks": ["2 melts gave no relaxation. The relaxation stalled."]}, "run_times": ["r²SCAN+rVV10 relaxation, perturbation theory with a field and Allen–Feldman sums in our DFT code (100 atoms): 951 s on 16 vCPUs (AMD EPYC)."]}